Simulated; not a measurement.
{"formula": "TlCdFe2I8", "space_group": "P1", "property": "magnetic ground state among collinear orders", "method": {"name": "r²SCAN+U+rVV10 (U = 2.5 eV on Fe)", "program": "dft", "known_error": "On oxides and halides with a U in our tests, it told rightly whether a magnet has a net moment or is an antiferromagnet in 158 of 184, missed measured ordered moments by 0.3 μB on average, and gave an order to 10 of 11 that really have none. Its competing phases and elements may have used any of our builds. Put on one zero, their energies agreed within 0.13 meV per atom in nine of ten, but about one magnetic run in fifty ended in another state."}, "notes": ["The moments are spins alone, and a site's is that within a sphere whose radius is about 0.4 of its atom's shortest bond.", "A label such as Fe2 counts that element's sites, in the structure's order.", "The values with spin–orbit coupling rest on a further run, with no atom moved and the spins started along c. All the others leave it out.", "In our tests on five chlorides and bromides, the gap in r²SCAN with a U was up to 1.5 eV too narrow.", "With spin–orbit coupling a gap in r²SCAN+U+rVV10 is usually too narrow, so it needn't be nearer the real one than the gap without.", "With a U, an order of the d orbitals can distort a crystal far more than it really does."], "caution": "Some of these results are doubtful; see the notes after them.", "values": {"magnetic_order": "antiferromagnetic", "kind_of_order_is_decided_in_this_method": true, "net_moment_μB_per_formula_unit": 0.0, "site_moments_μB": {"Fe2": [3.8, -3.8], "Fe1": [3.57, -3.57], "I7": [0.11, -0.11], "I5": [0.14, -0.14], "I1": [0.1, -0.1], "I6": [0.1, -0.1]}, "with_spin_orbit": {"sizes_of_spin_moments_μB": {"Fe": {"from": 3.56, "to": 3.78}}}, "without_it_on_the_same_k_points": {"sizes_of_spin_moments_μB": {"Fe": {"from": 3.57, "to": 3.8}}}, "list_of_orders": [{"order": "the ground state's order (spins opposed in all of the Fe1–Fe2 pairs at 5.53 Å, none at 5.95 Å, none at 6.56 Å and all at 6.60 Å)", "energy_meV_per_magnetic_atom": -7.4}, {"order": "spins opposed in all of the Fe1–Fe2 pairs at 5.53 Å, none at 5.95 Å, all at 6.56 Å and none at 6.60 Å", "energy_meV_per_magnetic_atom": -7.2}, {"order": "spins opposed in none of the Fe1–Fe2 pairs at 5.53 Å, none at 5.95 Å, all at 6.56 Å and none at 6.60 Å", "energy_meV_per_magnetic_atom": -6.5}, {"order": "spins opposed in none of the Fe1–Fe2 pairs at 5.53 Å, none at 5.95 Å, none at 6.56 Å and all at 6.60 Å", "energy_meV_per_magnetic_atom": -6.5}, {"order": "parallel spins", "energy_meV_per_magnetic_atom": 0}]}, "structure": {"cell": {"a": 7.124, "b": 7.134, "c": 9.966, "alpha": 85.39, "beta": 85.77, "gamma": 71.17}, "sites": [["Tl", "1a", 0, 0, 0], ["Cd", "1a", 0.018, 0.9818, 0.4721], ["Fe", "1a", 0.3742, 0.3419, 0.2634], ["Fe", "1a", 0.6207, 0.5899, 0.7122], ["I", "1a", 0.2354, 0.7105, 0.7127], ["I", "1a", 0.2557, 0.2297, 0.5048], ["I", "1a", 0.2744, 0.7435, 0.2636], ["I", "1a", 0.3143, 0.2601, 0.0242], ["I", "1a", 0.7176, 0.67, 0.9335], ["I", "1a", 0.7336, 0.2072, 0.7058], ["I", "1a", 0.7509, 0.7287, 0.4922], ["I", "1a", 0.7742, 0.2572, 0.2701]], "relaxed_in": "r²SCAN+U+rVV10 (U = 2.5 eV on Fe)", "starting_structure": "a calculated one from the Alexandria database"}, "ground_state": {"method": "r²SCAN+U+rVV10", "program": "dft", "energy_above_hull_meV_per_atom": 94}, "notes_on_the_results": {"notes": ["By their coarse meshes of k-points, the list's energies can be several meV off.", "The crystal's relaxation began in space group C2/m with 12 atoms in the primitive cell, and didn't keep that symmetry.", "Spins are opposed in all of the Fe1–Fe2 pairs at 5.54 Å and in none at 5.95 Å. The spins form (011) layers 1.7 to 4.0 Å apart, two up and two down.", "This is the lowest state found from 17 collinear starts. The list's distances and energies, per Fe, are from rougher runs with fewer k-points, on the structure relaxed from parallel spins. With the two compared states relaxed and with the full k-points, this state lies 7.5 meV per Fe below parallel spins. The list leaves out further states, from −6.1 up.", "The electrons with a U may settle in several states, and this is the lowest that a search found in this cell. The orbitals with a U have less symmetry than the starting structure, and the atoms were free to follow. A run that starts from free atoms' orbitals, with high parallel spins, ends instead in a metal. That lies 9 meV per atom above the lowest state that a search of the orbitals finds, with both on a starting guess that a learned potential had relaxed and DFT hadn't.", "The ground state's band edges weren't searched for again with spin–orbit coupling, so its gap with that may be too wide."]}}